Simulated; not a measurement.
{"formula": "KLiTlBi", "space_group": "R3m", "property": "effective masses", "method": {"name": "r²SCAN+rVV10 without spin–orbit coupling or phonons, as the bare bands' conductivity masses, averaged over each edge's carriers at 300 K", "program": "The DFT code and BoltzTraP2 26.3.1", "known_error": "In our tests on two lead chalcogenides, of whose gaps spin–orbit coupling takes much, masses without it were about four times the measured ones or more."}, "notes": ["A carrier's mass is the harmonic mean over directions.", "The distance to the next band is the least at one k-point, among the states within 0.1 eV of the edge.", "Coordinates of k are in the reciprocal axes of the conventional cell.", "The remaining notes are on the crystal's structure and ground state.", "Without spin–orbit coupling, the gap in r²SCAN+rVV10 of a compound of Pb, Bi or Po can be far wider than the real one, as it is in PbTe and Bi₂Te₃.", "With spin–orbit coupling a gap in r²SCAN+rVV10 is usually too narrow, so it needn't be nearer the real one than the gap without."], "caution": "Some of these results are doubtful; see the notes after them.", "values": {"electron_mass_mₑ": 0.27, "electron_masses_by_direction_mₑ": {"in the ab plane": 0.25, "along c": 0.32}, "electron_density_of_states_mass_mₑ": 0.9, "effective_density_of_conduction_states_at_300_K_per_cm3": 2.1e+19, "conduction_bottom_at": "near k = (0, 0.31, 0.39)", "distance_to_the_next_conduction_band_eV": 1.68, "hole_mass_mₑ": 0.4, "hole_masses_by_direction_mₑ": {"in the ab plane": 0.57, "along c": 0.25}, "hole_density_of_states_mass_mₑ": 1.3, "effective_density_of_valence_states_at_300_K_per_cm3": 3.9e+19, "valence_top_at": "near k = (0.08, 0.08, 1.5)", "distance_to_the_next_valence_band_eV": 0.66}, "structure": {"cell": {"a": 4.833, "c": 19.383}, "sites": [["K", "3a", 0, 0, 0], ["Li", "3a", 0, 0, 0.2009], ["Tl", "3a", 0, 0, 0.7847], ["Bi", "3a", 0, 0, 0.5409]], "relaxed_in": "r²SCAN+rVV10", "starting_structure": "a calculated one from the Alexandria database"}, "ground_state": {"method": "r²SCAN+rVV10", "program": "dft", "energy_above_hull_meV_per_atom": 27, "magnetic_order": "none"}, "notes_on_the_results": {"notes": ["Spin–orbit coupling, which is left out, takes much of HSE06's gap, so the real masses may be far from these, and even several times lighter.", "With spin–orbit coupling HSE06 leaves little or no gap, so the real crystal may be a semimetal without these band edges.", "The remaining notes are on the crystal's structure and ground state.", "Spin–orbit coupling takes the ground state's density of states at the Fermi level from 0.00 to 0.06 per eV per atom."]}, "run_times": {"this_property": ["r²SCAN+rVV10 single point with band energies, 5 runs (4 atoms, 196 k-points): from 9 s (bands at 2 k-points) to 30 s (bands at 242 k-points) on 4 vCPUs (Intel Xeon), summing to 94 s.", "r²SCAN+rVV10 single point with band energies, 2 runs (4 atoms, 196 k-points, bands at 320 k-points): 8 to 12 s each on 16 vCPUs (Intel Xeon).", "BoltzTraP2, band interpolation and Boltzmann transport (4 atoms, 2 bands, 772 irreducible k-points): 36 s on 4 vCPUs (Intel Xeon).", "Together these used 14 vCPU-minutes."]}}